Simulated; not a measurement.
{"property": "adsorption energy", "adsorbate": "SiMe3(NHSiMe3)", "adsorbate_name": "hexamethyldisilazane", "adsorbate_formula": "C6H19NSi2", "surface": "a free monolayer of MoS₂", "series": ["Adsorption of trimethylsilyl compounds, Me3SiX, on a free monolayer of MoS₂, changing the group X", "Adsorption of SiMe3(NHSiMe3) on layered materials, changing the material"], "definition": "The energy of the slab with one adsorbate, less those of the relaxed clean slab and the free adsorbate, so that a negative one means binding. It has no zero-point, thermal or spin–orbit term.", "method": "Plane-wave PAW DFT, with a dipole correction and Gaussian smearing of 0.01 eV, extrapolated to none. r²SCAN+rVV10 relaxed the slabs at a cutoff of 570 eV with a shifted 2×2 mesh. rev-vdW-DF2, RPBE-D3, HSE06-D3 and ωB97M-V are self-consistent single points on those structures, at 510 eV (570 for ωB97M-V). D3 is the dftd3 library's, with zero damping for RPBE and Becke–Johnson damping for HSE06. The free adsorbate is in a box, at Γ, relaxed from a conformer that the learned potential OrbMol chose. The DFT code's cutoffs are the middle of a smooth edge, and its single points have its search for lower electronic states. The slab's runs have no spin, and that with the adsorbate was tested for a magnetic state.", "slab": "The sheet has the bulk crystal's lattice, and one atom is held so that it can't drift. Its cell has 32 S and 16 Mo, and one adsorbate on one side, which is 0.72 per nm².", "search": "The learned potential PET-MAD with D3 and another learned potential proposed poses from 240 starts and 48 further moves. DFT took a few steps in 10 trials, and went on to relax 4. The search was for the whole molecule, and didn't look for its reactions, whose products may lie much lower. Starts were put in contact, so a barrier may lie between the gas and a structure here.", "known_errors": "Against 9 measured energies of hydrocarbons, N₂ and CO on graphite or graphene, r²SCAN+rVV10 passed our check. It missed them by 0.01 eV on average (3% of their mean), and changes between like cases by 0.02 eV (7%). The other methods' errors in the energies were 6% in rev-vdW-DF2 and 6% in RPBE-D3. None of those adsorbates had Si, so this case counts as unchecked. In 76 adsorptions of molecules on silicon and, less often, its oxide and nitride, mostly weak ones, the mean differences from our values corrected to CCSD(T) were 8% (0.05 eV) for r²SCAN+rVV10, 10% for rev-vdW-DF2, 12% for ωB97M-V, 15% for RPBE-D3 and 17% for HSE06-D3. In 70 random cases, two searches that were at least as thorough as this one differed by over 0.05 eV in five (by up to 1.2 eV, or about 50%), and in a sixth only one of them found a minimum with the molecule whole. So a lower structure is missed in a few per cent or more. In 25 cases, 1.3 to 2 times the area moved the energy by 0.02 eV on average (1%), and 0.19 at most. In 27 cases on nine crystalline faces, a slab half as thick again moved it by 0.01 eV on average (1%) and 0.08 at most, but on rutile TiO₂(110) the thickness moved it by up to 0.3 eV (12%).", "adsorption_energy_eV": {"r²SCAN+rVV10": -0.52, "rev-vdW-DF2": -0.53, "RPBE-D3": -0.66, "HSE06-D3": -0.85, "ωB97M-V": -0.65}, "agreement": "The 5 functionals agree on the sign. They span 0.33 eV, or 63% of r²SCAN+rVV10's value.", "log10_of_the_desorption_rate_per_s": {"about": "Only an estimate, which takes the binding energy for the barrier. Its prefactor of 1e16 per second is assumed, and could be off by two or three powers of ten. Each 0.1 eV of error in the energy is about another, and r²SCAN+rVV10 mostly binds too strongly, so the true rate is probably higher, and may lie outside the range. A reaction may come first.", "150 °C": {"r²SCAN+rVV10": 10, "range_over_the_functionals": [6, 10]}, "300 °C": {"r²SCAN+rVV10": 11, "range_over_the_functionals": [9, 11]}}, "in_r²SCAN+rVV10": {"geometry": {"about": "A bond here is a distance within 0.4 Å of the sum of two covalent radii, or 0.3 Å with H.", "binding": "No atom of it is within bonding distance of the surface, and it has no ordinary hydrogen bond.", "pair_that_comes_nearest_to_a_bond_ang": {"adsorbate H to surface S": 2.88}, "height_of_its_lowest_C_over_the_outermost_S_ang": 3.41, "largest_move_in_the_slab_but_for_H_ang": {"S": 0.01}, "shortest_distance_to_its_periodic_images_ang": 5.19}, "parts_of_the_energy_eV": {"straining_the_slab": 0.0, "straining_the_adsorbate": 0.04, "between_its_periodic_images_without_the_slab": -0.01, "joining_the_two_in_those_shapes": -0.55}, "rVV10's_term_within_the_whole_eV": -0.46, "bader_charges_e": {"net_on_the_adsorbate's_atoms": 0.0}, "dipole_of_the_free_adsorbate_debye": 0.47, "shift_of_the_vacuum_level_on_adsorption_eV": 0.02, "structure": {"about": "In Å, from the slab's nearest atom, with z along the outward normal.", "cell_ang": [[12.693, 0.0, 0.0], [-6.346, 10.992, 0.0], [0.0, 0.0, 27.0]], "adsorbate": ["Si -1.73 -1.22 4.15", "C -1.41 0.53 3.55", "H -1.39 0.58 2.46", "H -2.19 1.22 3.90", "H -0.45 0.91 3.91", "C -3.33 -1.83 3.41", "H -3.25 -1.93 2.32", "H -4.16 -1.13 3.60", "H -3.61 -2.80 3.81", "C -1.87 -1.17 6.01", "H -1.00 -0.70 6.48", "H -1.98 -2.17 6.43", "H -2.75 -0.59 6.29", "C 2.36 -1.41 3.54", "Si 1.12 -2.68 4.17", "C 1.23 -2.70 6.03", "C 1.57 -4.36 3.49", "N -0.49 -2.32 3.64", "H 2.37 -1.39 2.45", "H 3.37 -1.63 3.88", "H 2.11 -0.41 3.89", "H 1.10 -1.71 6.47", "H 0.48 -3.37 6.47", "H 2.21 -3.07 6.34", "H 2.62 -4.61 3.71", "H 1.46 -4.40 2.41", "H 0.94 -5.14 3.92", "H -0.72 -2.77 2.76"], "nearest_atoms_of_the_slab": ["S 0.00 0.00 0.00", "S -4.77 -2.75 0.00", "S -1.59 -2.75 0.00", "S 1.58 -2.74 -0.01", "S 3.17 0.01 0.00", "S -3.18 0.00 0.00", "S -0.01 -5.49 0.00", "S 3.17 -5.49 0.00", "S -1.59 2.75 0.01", "S 4.75 -2.74 0.00", "Mo -3.18 -1.83 -1.55"]}}, "orbital_levels_from_the_vacuum_eV": {"about": "A thin slab's edges differ from a thick crystal's, and may be those of either face. An empty level within 1.2 eV of the vacuum is left out.", "r²SCAN+rVV10": {"clean_slab_over_the_whole_zone": {"highest_filled": -6.16, "lowest_empty": -4.4}, "free_adsorbate": {"highest_filled": -5.75}, "clean_slab_on_the_mesh": {"highest_filled": -6.19, "lowest_empty": -4.34}, "with_the_adsorbate_on_the_mesh": {"highest_filled": -5.84, "lowest_empty": -4.36, "shares_of_those_on_the_adsorbate": [0.98, 0.0]}}, "HSE06": {"clean_slab_over_the_whole_zone": {"highest_filled": -6.38, "lowest_empty": -4.23}, "free_adsorbate": {"highest_filled": -6.41}, "clean_slab_on_the_mesh": {"highest_filled": -6.44, "lowest_empty": -4.16}, "with_the_adsorbate_on_the_mesh": {"highest_filled": -6.44, "lowest_empty": -4.21, "shares_of_those_on_the_adsorbate": [0.61, 0.0]}}}, "runs_below": "They are those on the slab with its adsorbate, and any that ran out of memory. The references' had like inputs, and are left out with their warnings. The first steps were stopped after six on purpose, which the DFT code can call a failure.", "run_times": ["run in the DFT code that needed more memory: 43 s on 8 vCPUs (AMD EPYC).", "relaxations with a learned potential, and not DFT (76 atoms): 19 s on one shared H100.", "search for poses with the learned potential PET-MAD-S 1.6.0 and D3 (76 atoms): 1,028 s on 16 vCPUs (AMD EPYC).", "r²SCAN+rVV10 first steps from several poses in the DFT code, 3 runs (76 atoms): 373 to 731 s each on 8 vCPUs (AMD EPYC).", "r²SCAN+rVV10 relaxation, 2 runs (76 atoms): 69 to 73 s each on 8 vCPUs (AMD EPYC).", "r²SCAN+rVV10 single point, 2 runs (76 atoms): 622 to 890 s each on 8 vCPUs (AMD EPYC).", "rev-vdW-DF2 and RPBE single points (76 atoms): 102 s on 8 vCPUs (AMD EPYC).", "HSE06 single point (76 atoms): 18 s on one H200.", "ωB97M-V single point (76 atoms): 54 s on one H100."]}